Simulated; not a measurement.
{"formula": "Rh2Pd3", "space_group": "R-3m", "property": "relaxed structure and formation energy", "method": {"name": "r²SCAN", "program": "dft", "known_error": "On alloys and other crystals with few anions or none in our tests, it missed measured formation enthalpies by 0.05 eV per atom and volumes by 1.5% on average. Its competing phases and elements may have used any of our builds. Put on one zero, their energies agreed within 0.13 meV per atom in nine of ten, but about one magnetic run in fifty ended in another state."}, "notes": ["A learned potential took the relaxation's first steps, and DFT finished it. No distortion of lower symmetry was looked for, except any that an order of spins or orbitals brings, so the crystal may be unstable against one.", "The hull is built from a list of measured and predicted phases of these elements, in the same method. Most of those were relaxed by a learned potential and then loosely by DFT, which in a few left the potential's cell as it was.", "In our tests the cohesive energies of 22 transition metals missed by 0.4 eV per atom on average, and a compound carries its elements' errors in proportion.", "The states at the Fermi level are averaged over about 0.1 eV.", "A label such as Pd1 counts that element's sites, in the structure's order.", "The formation energy is relative to fcc Rh and fcc Pd (ferromagnetic in r²SCAN, unlike the real metal; the moments lower that metal by about 10 meV per Pd atom).", "Our list of phases has no other structure of this formula, so none was compared."], "caution": "Some of these results are doubtful; see the notes after them.", "structure": {"cell": {"a": 2.735, "c": 33.381}, "sites": [["Rh", "6c", 0, 0, 0.198], ["Pd", "3a", 0, 0, 0], ["Pd", "6c", 0, 0, 0.4019]], "relaxed_in": "r²SCAN", "before_relaxation": {"source": "a calculated one from the Alexandria database", "space_group": "R-3m", "cell": {"a": 2.761, "c": 33.75}, "sites": [["Rh", "6c", 0, 0, 0.1983], ["Pd", "3a", 0, 0, 0], ["Pd", "6c", 0, 0, 0.4017]]}}, "values": {"formation_energy_eV_per_atom": 0.033, "energy_above_hull_meV_per_atom": 33, "cohesive_energy_eV_per_atom": 4.6, "band_gap_eV": 0.0, "states_at_fermi_level_per_eV_per_atom": 1.64, "unenhanced_sommerfeld_coefficient_mJ_per_K2_per_mol_of_atoms": 3.87, "density_g_per_cm3": 12.09, "volume_Å3_per_atom": 14.42, "magnetic_order": "ferromagnetic", "kind_of_order_is_decided_in_this_method": false, "net_moment_μB_per_formula_unit": 0.63, "dimensions_of_bonding": 3, "is_polar": false, "nearest_neighbours_Å": {"Rh–Rh": 2.62, "Rh–Pd": 2.73, "Pd–Pd": 2.74}, "neighbours": {"Rh": "9 Rh (3 at 2.62 and 6 at 2.74 Å) and 3 Pd at 2.73 Å [cuboctahedron]", "Pd1": "12 Pd (6 at 2.74 and 6 at 2.78 Å) [cuboctahedron]", "Pd2": "3 Rh at 2.73 Å and 9 Pd (6 at 2.74 and 3 at 2.78 Å) [cuboctahedron]"}, "lowest_mixture_of_other_formulas": [{"formula": "Pd", "share_of_atoms": 0.6}, {"formula": "Rh", "share_of_atoms": 0.4}], "energy_above_that_mixture_meV_per_atom": 33}, "notes_on_the_results": {"notes": ["The relaxed crystal is itself among the listed phases, one from Alexandria.", "The magnetic order is undecided, since the lowest states are too close to rank with confidence. DFT often gives a metal weak moments that the real one lacks, so this one's may not be real."]}, "run_times": {"relaxation_and_ground_state": ["The learned potential PET-MAD, first guess at the structure, which DFT may not use (5 atoms): 21 s on 4 vCPUs (AMD EPYC).", "r²SCAN single point, 17 runs: from 6 s (5 atoms, 169 k-points, spin-polarised) to 2.8 min (10 atoms, 392 k-points, spin-polarised, light settings) on 4 vCPUs, summing to 7.6 min.", "r²SCAN single point, 6 runs (10 atoms, spin-polarised, light settings): from 10 s (289 k-points) to 45 s (392 k-points) on 16 vCPUs, summing to 2.3 min.", "r²SCAN single point (5 atoms, 1,568 k-points, spin-polarised): 3 s on one H100 GPU.", "r²SCAN relaxation (5 atoms, 675 k-points, 4 steps): 13 s on 4 vCPUs (Intel Xeon Platinum 8375C).", "r²SCAN single point, 3 runs (5 atoms, 675 k-points, spin-polarised, light settings): 28 to 63 s each on 4 vCPUs, summing to 2.1 min.", "r²SCAN single point with band energies (5 atoms, 1,568 k-points, bands at 315 k-points, spin-polarised): 12 s on 16 vCPUs (AMD EPYC).", "Together these used 80 vCPU-minutes and 3 s of an H100."]}}